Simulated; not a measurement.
{"title": "Oxidant's insertion, on hydroxylated monoclinic ZrO₂(-111), with 4.5 bridging OH per nm²: first Zr(NMe₂)₄ binds at O–H and loses NMe₂ as HNMe₂; and in this step O₃ enters a C–H bond of the grafted group's NMe₂", "sort": "oxidant's insertion", "process": "Steps of this sort occur in a co-reactant's half-cycle of atomic layer deposition. These molecules and this surface are one of many combinations that were calculated for comparison, and need not be a working process.", "equation": "O–Zr(NMe₂)₃* + O₃ → O–Zr(NMe₂)₂(NMeCH₂–OOOH)*", "notation": "A star marks what is bound to the surface. The atoms before a grafted atom count the surface's hydrogens that its ligands have taken, and it may be bonded to more. NMe₂ is dimethylamido.", "surface": "hydroxylated monoclinic ZrO₂(-111), with 4.5 bridging OH per nm², carrying the product of O–H* + Zr(NMe₂)₄ → O–Zr(NMe₂)₃* + HNMe₂. Its Zr atom is bonded to two O of the face's own", "molecules": ["Zr(NMe₂)₄, tetrakis(dimethylamido)zirconium (TDMAZ)", "O₃, ozone"], "series": [{"series": "on several surfaces: first Zr(NMe₂)₄ binds at X–H and loses NMe₂ as HNMe₂; and in this step O₃ enters a C–H bond of the grafted group's NMe₂", "what_changes": "the surface", "here": "hydroxylated monoclinic ZrO₂(-111), with 4.5 bridging OH per nm²"}, {"series": "on hydroxylated monoclinic ZrO₂(-111), with 4.5 bridging OH per nm²: first ZrL₄ binds at O–H and loses L as HL; and in this step O₃ enters a C–H bond of the grafted group's L", "what_changes": "the ligand L", "here": "NMe₂"}, {"series": "on hydroxylated monoclinic ZrO₂(-111), with 4.5 bridging OH per nm²: first a precursor of Zr binds at O–H and loses NMe₂ as HNMe₂; and in this step O₃ enters a C–H bond of the grafted group's NMe₂", "what_changes": "the rest of the precursor", "here": "Zr(NMe₂)₄"}], "method": {"slab": "The slab was cut from the bulk crystal, with 3 trilayers, of which the lowest is held. Water was split on it, at places that were sought with the learned potential PET-MAD and ranked in r²SCAN+rVV10. Its back has the same ending, which is held too. The cell has r²SCAN+rVV10's own lattice constants. Every OH bridges two Zr, whereas half of those on the like face of HfO₂ are terminal, so the two differ in their sites as well as their cation. For this record DFT relaxed all but the 45 held atoms of the slab's 153 (Zr₃₇C₆H₂₉N₃O₇₈), in a periodic cell of 11.97 by 12.18 Å at 114° (1.33 nm²) that is 30 Å high.", "dft": "Plane-wave PAW DFT in our DFT code, with a cutoff of 540 eV (around which the plane waves fade out), the Γ point alone, Gaussian smearing of 0.01 eV and a dipole correction. Each gas is one molecule in a box, at the same cutoff. Structures were converged on r²SCAN+rVV10's own forces, to 0.03 eV/Å unless a doubt says otherwise, by our optimiser, in which a learned potential only chooses the next point. Each energy is then a single point with a search for lower electronic states, magnetic ones included. The values in HSE06-D3(BJ), rev-vdW-DF2, RPBE and ωB97M-V are such single points on r²SCAN+rVV10's structures, and not those methods' own minima or saddles. RPBE has no dispersion term, so can put a state that dispersion binds, as it does a large adsorbed molecule, far too high.", "search": "Paths were searched with the potential PET-MAD (PET-MAD-S 1.6, learned from r²SCAN without spin), with D3(BJ) added. From 6 choices of reacting atoms it relaxed 338 poses with the bonds half made, tried to climb from 50 of them to saddles, and drove the bonds from 20 other starts, and found 15 paths, repeats included. The choices were of these sorts: at a CH₃ bonded to one N; at a CH₃ bonded to one N and one Zr. A second learned potential made 184 further searches for saddles and relaxed 200 poses of the adsorbed gas. The path that is given began as the second potential's proposal. 8 of the lowest paths were then tried in DFT. The record gives one that runs downhill from the gas if there is one, and otherwise the lowest, preferring those without side reactions. Each saddle has a negative curvature in DFT, and was followed down on both sides. A lower path, or another reaction altogether, may exist. Any barrier between the gas and the path's start wasn't searched for in DFT.", "zero_point_terms": "They are harmonic, from the vibrations of 8 atoms at and around the reacting bonds, with all the others held. Each is for r²SCAN+rVV10's own states, and needn't suit a method whose value is between others."}, "known_errors": ["This sort of step hasn't been checked against measurements. Where 17 of our saddles' energies from the gas were set against experiments, mostly for small molecules on silicon and metals, r²SCAN+rVV10 was off by 0.38 eV on average (70% of their mean size), and too low in 16. On the same structures the error was 0.30 eV (55%) in rev-vdW-DF2, 0.28 eV (51%) in RPBE.", "In 97 random steps of this kind, searched with one potential, a second search with twice the tries found a path more than 0.1 eV lower, or one with no barrier, in 16, where barriers averaged 0.9 eV. Three slower ones hadn't ended, and neither search can find a mechanism that wasn't among its routes.", "On our structures, mostly of non-metals, VASP's single points repeated 133 of r²SCAN+rVV10's barriers to 0.008 eV on average (1% of their mean size), and 159 reaction energies to 0.012 eV (1%). A finer k-mesh moved such values by under 0.01 eV on average (under 1%), and by 0.17 eV at most.", "Energies are electronic ones, extrapolated to no smearing, with no zero-point, thermal or entropy terms and no spin–orbit coupling. They hold for this slab and coverage, and the slab's size wasn't varied for this case."], "doubts": ["Ozone is partly a diradical, which one determinant describes poorly, so its barriers are less sure than the others'.", "Some of these results are doubtful; see the notes after them."], "reacting_bonds": {"site_and_mechanism": "at a CH₃ bonded to one N", "bonds_to_form": ["C129–O154", "H135–O156"], "bonds_to_break": ["C129–H135"]}, "outcome": "One saddle was found on the path.", "values": [{"quantity": "barrier", "definition": "The energy of the saddle less that of the adsorbed complex. The path itself starts 1.28 eV above the latter, and no barrier between those two was calculated.", "eV": {"r²SCAN+rVV10": 1.36, "HSE06-D3(BJ)": 1.22, "rev-vdW-DF2": 1.0, "RPBE": 0.51, "ωB97M-V": 1.48}, "agreement": "The slab's 4 methods with dispersion span 0.48 eV, or 35% of r²SCAN+rVV10's value.", "zero_point_term_to_add_eV": {"r²SCAN+rVV10": -0.13}}, {"quantity": "saddle's energy from the gas", "definition": "The energy of the saddle less that of the reactants apart. It's negative where the saddle lies below the gas's level.", "eV": {"r²SCAN+rVV10": -0.48, "HSE06-D3(BJ)": -0.19, "rev-vdW-DF2": -0.46, "RPBE": -0.11, "ωB97M-V": 0.12}, "agreement": "The slab's 4 methods with dispersion disagree on the sign, and span 0.60 eV, or 125% of r²SCAN+rVV10's value. RPBE, without dispersion, has the same sign as r²SCAN+rVV10.", "zero_point_term_to_add_eV": {"r²SCAN+rVV10": -0.09}}, {"quantity": "reverse barrier", "definition": "The energy of the saddle less that of the path's end.", "eV": {"r²SCAN+rVV10": 1.77, "HSE06-D3(BJ)": 2.08, "rev-vdW-DF2": 1.51, "RPBE": 1.42, "ωB97M-V": 2.59}, "agreement": "The slab's 4 methods with dispersion span 1.08 eV, or 61% of r²SCAN+rVV10's value.", "zero_point_term_to_add_eV": {"r²SCAN+rVV10": -0.21}}, {"quantity": "adsorption energy, with the surface already a radical", "definition": "The energy of the adsorbed complex less that of the reactants apart. In that state the surface already has unpaired spins, so the gas isn't merely adsorbed. Only places near the reacting sites were searched.", "eV": {"r²SCAN+rVV10": -1.84, "HSE06-D3(BJ)": -1.4, "rev-vdW-DF2": -1.46, "RPBE": -0.62, "ωB97M-V": -1.37}, "agreement": "The slab's 4 methods with dispersion agree on the sign, and span 0.47 eV, or 26% of r²SCAN+rVV10's value. RPBE, without dispersion, has the same sign as r²SCAN+rVV10.", "zero_point_term_to_add_eV": {"r²SCAN+rVV10": 0.04}}, {"quantity": "reaction energy", "definition": "The energy of the path's end less that of the reactants apart. It's negative where the step releases energy. The product is the minimum in which this path ends, and may not be the lowest.", "eV": {"r²SCAN+rVV10": -2.25, "HSE06-D3(BJ)": -2.26, "rev-vdW-DF2": -1.97, "RPBE": -1.53, "ωB97M-V": -2.47}, "agreement": "The slab's 4 methods with dispersion agree on the sign, and span 0.50 eV, or 22% of r²SCAN+rVV10's value. RPBE, without dispersion, has the same sign as r²SCAN+rVV10.", "zero_point_term_to_add_eV": {"r²SCAN+rVV10": 0.12}}, {"quantity": "reaction energy to the lowest product found", "definition": "The same equation's energy, to the lowest product of a separate search over sites and conformers, which a learned potential proposed and DFT relaxed. No path to that product was calculated. This case's series take this value. Its route or site, before it relaxed: at a CH₃ bonded to one N. In it C145 is bonded to H149, H148, N146 and O154; H150 is bonded to O156; O154 is bonded to C145 and O155; O156 is bonded to H150 and O155. It's the lower of the two in r²SCAN+rVV10, but in RPBE the product of the plain reaction energy lies lower.", "eV": {"r²SCAN+rVV10": -2.66, "HSE06-D3(BJ)": -2.56, "rev-vdW-DF2": -2.31, "RPBE": -1.38, "ωB97M-V": -2.85}, "agreement": "The slab's 4 methods with dispersion agree on the sign, and span 0.54 eV, or 20% of r²SCAN+rVV10's value. RPBE, without dispersion, has the same sign as r²SCAN+rVV10."}], "rate_constants": {"about": "log₁₀ of rates in s⁻¹ over one saddle at one site, by harmonic transition-state theory. Each takes its method's energies, and r²SCAN+rVV10's quantum vibrations of the atoms that the zero-point terms cover, with those under 50 cm⁻¹ raised to that. The spread is that of the methods with dispersion. It isn't the whole error, since tunnelling, other paths, anharmonic motion and the other atoms' entropy are left out. None is given where a barrier is too low for the theory, or from a molecule that the method binds by under 3kT. They haven't been checked against measurements, and aren't rates of growth or etching.", "tables": [{"of": "From the gas over the saddle. It's for a free site and an ideal gas at 1 Torr, and holds while adsorbed molecules mostly desorb again. None is given where they would mostly fill the site.", "rates": [{"celsius": 300, "log10_per_second": {"r²SCAN+rVV10": null, "HSE06-D3(BJ)": null, "rev-vdW-DF2": null, "RPBE": 3.6, "ωB97M-V": 1.6}}, {"celsius": 400, "log10_per_second": {"r²SCAN+rVV10": null, "HSE06-D3(BJ)": 4.0, "rev-vdW-DF2": null, "RPBE": 3.4, "ωB97M-V": 1.8}}]}, {"of": "From the adsorbed complex over the saddle. The molecule can desorb instead, so this doesn't rank gases by how readily they react.", "rates": [{"celsius": 100, "log10_per_second": {"r²SCAN+rVV10": -3.0, "HSE06-D3(BJ)": -1.0, "rev-vdW-DF2": 1.9, "RPBE": 8.5, "ωB97M-V": -4.6}, "spread_in_decades": 6.5}, {"celsius": 200, "log10_per_second": {"r²SCAN+rVV10": 0.6, "HSE06-D3(BJ)": 2.1, "rev-vdW-DF2": 4.4, "RPBE": 9.6, "ωB97M-V": -0.7}, "spread_in_decades": 5.1}, {"celsius": 300, "log10_per_second": {"r²SCAN+rVV10": 2.9, "HSE06-D3(BJ)": 4.2, "rev-vdW-DF2": 6.1, "RPBE": 10.4, "ωB97M-V": 1.8}, "spread_in_decades": 4.3}, {"celsius": 400, "log10_per_second": {"r²SCAN+rVV10": 4.6, "HSE06-D3(BJ)": 5.7, "rev-vdW-DF2": 7.3, "RPBE": 10.9, "ωB97M-V": 3.6}, "spread_in_decades": 3.7}]}, {"of": "Backwards from the path's end over the saddle.", "rates": [{"celsius": 100, "log10_per_second": {"r²SCAN+rVV10": -8.1, "HSE06-D3(BJ)": -12.2, "rev-vdW-DF2": -4.5, "RPBE": -3.4, "ωB97M-V": -19.2}, "spread_in_decades": 14.7}, {"celsius": 200, "log10_per_second": {"r²SCAN+rVV10": -3.5, "HSE06-D3(BJ)": -6.8, "rev-vdW-DF2": -0.7, "RPBE": 0.2, "ωB97M-V": -12.3}, "spread_in_decades": 11.6}, {"celsius": 300, "log10_per_second": {"r²SCAN+rVV10": -0.5, "HSE06-D3(BJ)": -3.3, "rev-vdW-DF2": 1.8, "RPBE": 2.5, "ωB97M-V": -7.8}, "spread_in_decades": 9.6}, {"celsius": 400, "log10_per_second": {"r²SCAN+rVV10": 1.6, "HSE06-D3(BJ)": -0.7, "rev-vdW-DF2": 3.5, "RPBE": 4.2, "ωB97M-V": -4.6}, "spread_in_decades": 8.1}]}]}, "states": {"about": "All of these are r²SCAN+rVV10's, unless a key names another method. An atom's number is its place in the cell, and a bonded neighbour is any atom within about 1.3 times the sum of the covalent radii, which at a saddle can be a mere contact. Energies count from the surface before the step, with any arriving gas far away. An imaginary wavenumber is from DFT's curvature along a direction that the optimiser's model gave, so its size is a lower limit. Stiff vibrations are the harmonic ones above 1300 cm⁻¹, of the atoms around the reacting bonds alone. Atoms' moments are Hirshfeld's. A slab's gap and edges are those of the whole thin slab at its k-points, surface states and underside included, so they aren't the material's own. Where a molecule has no bound empty level, its LUMO is a state of its box. The dipole is the whole cell's, and is positive where its positive end is on top.", "in_order": [{"state": "the surface before the step", "is": "a minimum", "lengths_Å": {"C129–H135": 1.1}, "stiff_vibrations_per_cm": [1445, 1473, 1499, 2927, 2953, 3066], "bonded_neighbours_Å": {"C129": "H134 1.09, H133 1.10, H135 1.10, N128 1.44", "H135": "C129 1.10"}, "bader_charges_e": {"C129": 0.4, "H135": -0.03}, "gap_eV": {"r²SCAN+rVV10": 3.15, "HSE06-D3(BJ)": 4.14}, "band_edges_from_the_vacuum_eV": {"r²SCAN+rVV10": {"highest_filled": -4.98, "lowest_empty": -1.83}, "HSE06-D3(BJ)": {"highest_filled": -5.58, "lowest_empty": -1.44}}, "dipole_e_Å": 0.21}, {"state": "the arriving gas", "is": "a molecule of O₃", "bonded_neighbours_Å": {"O154": "O155 1.27", "O156": "O155 1.27"}, "bader_charges_e": {"O154": -0.1, "O156": -0.1}, "moments_muB": {"molecule": 0.0, "O154": 0.34, "O156": -0.34}, "homo_lumo_gap_eV": {"r²SCAN+rVV10": 2.37, "HSE06-D3(BJ)": 4.42}}, {"state": "the adsorbed complex", "is": "a minimum off the path, the lowest that was found with the gas whole, which may lie at another site", "energy_eV": -1.84, "lengths_Å": {"O154–Zr98": 2.3, "O156–Zr102": 2.37}, "stiff_vibrations_per_cm": [1411, 1462, 1482, 2921, 2980, 3092], "bonded_neighbours_Å": {"Zr98": "8 O at 2.13 to 2.38", "Zr102": "O108 2.02, O81 2.03, O96 2.11, O114 2.12, O111 2.26, O88 2.31, O156 2.37", "O154": "O155 1.39, Zr98 2.30", "O156": "O155 1.31, Zr102 2.37"}, "bader_charges_e": {"Zr98": 2.69, "Zr102": 2.68, "O154": -0.55, "O156": -0.36, "sum over the atoms from the gas": -0.81}, "moments_muB": {"cell": 0.0, "N128": -0.44, "O156": 0.4, "O155": 0.39, "N146": -0.31}, "gap_eV": {"r²SCAN+rVV10": 1.27, "HSE06-D3(BJ)": 2.05}, "dipole_e_Å": 0.74, "other_bonds_since_the_reactants": "Zr98–O154 and Zr102–O156 formed, and Zr100–N146 parted"}, {"state": "the path's start", "is": "a minimum", "energy_eV": -0.56, "lengths_Å": {"C129–O154": 3.68, "H135–O156": 1.76, "C129–H135": 1.13}}, {"state": "the saddle", "is": "a saddle", "energy_eV": -0.48, "lengths_Å": {"C129–O154": 3.51, "H135–O156": 1.29, "C129–H135": 1.29}, "angles_deg": {"H135–C129–O154": 39, "C129–H135–O156": 180}, "imaginary_wavenumber_per_cm": 760, "stiff_vibrations_per_cm": [1325, 1453, 1491, 2982, 3101], "bonded_neighbours_Å": {"C129": "H133 1.09, H134 1.10, H135 1.29, N128 1.37", "H135": "C129 1.29", "O154": "O155 1.30", "O156": "O155 1.37"}, "bader_charges_e": {"C129": 0.37, "H135": 0.33, "O154": -0.3, "O156": -0.4, "sum over the atoms from the gas": -0.62}, "moments_muB": {"cell": 0.0, "O154": 0.3, "O155": 0.19, "N128": -0.17, "C129": -0.12}, "gap_eV": {"r²SCAN+rVV10": 1.4, "HSE06-D3(BJ)": 2.29}, "dipole_e_Å": -0.55}, {"state": "the path's end", "is": "a minimum", "energy_eV": -2.25, "lengths_Å": {"C129–O154": 1.47, "H135–O156": 0.97, "C129–H135": 2.96}, "stiff_vibrations_per_cm": [1347, 1381, 1506, 2939, 3000, 3722], "bonded_neighbours_Å": {"C129": "H133 1.10, H134 1.10, N128 1.40, O154 1.47", "H135": "O156 0.97", "O154": "O155 1.42, C129 1.47", "O156": "H135 0.97, O155 1.45"}, "bader_charges_e": {"C129": 0.84, "H135": 0.56, "O154": -0.5, "O156": -0.57, "sum over the atoms from the gas": -1.13}, "gap_eV": {"r²SCAN+rVV10": 3.49, "HSE06-D3(BJ)": 4.5}, "dipole_e_Å": -0.14}]}, "structures": {"about": "Positions in Å of the reacting groups and the atoms that hold them, with the vacuum along +z. The slab is periodic in its plane, so two bonded atoms may be printed a cell apart. The minima and saddles are r²SCAN+rVV10's.", "the path's start": "N128 9.00 1.50 19.32; C129 9.96 1.64 20.36; H133 10.98 1.51 20.00; H134 9.78 0.96 21.20; H135 9.90 2.68 20.80; O154 7.36 4.19 20.88; O155 8.27 4.28 21.80; O156 9.50 4.29 21.38", "the saddle": "N128 9.05 1.46 19.34; C129 9.95 1.64 20.36; H133 11.00 1.56 20.06; H134 9.73 1.13 21.30; H135 9.87 2.86 20.77; O154 7.57 4.14 20.95; O155 8.56 4.20 21.78; O156 9.78 4.08 21.19", "the path's end": "N128 8.95 1.39 19.30; C129 9.83 1.71 20.35; H133 10.86 1.82 19.99; H134 9.79 1.00 21.19; H135 11.93 3.05 21.95; O154 9.40 3.01 20.88; O155 10.05 3.25 22.12; O156 11.35 3.83 21.84"}, "notes_on_the_results": {"doubts": ["The path's start lies 1.28 eV above the adsorbed complex. No path up to it was converged, so a higher saddle may lie there. Or a much easier way may start from that complex.", "In the adsorbed complex the surface's own atoms have moments of 1.1 μB in all, where they had almost none. So an electron has already passed, or a bond has opened, and any value that counts from that state isn't from the unreacted gas.", "Another proposed path, which might be lower, came to nothing in DFT. It reacted in another way first."]}, "run_times": ["search for the lowest product with the learned potential PET-MAD and D3(BJ), 2 runs (156 to 163 atoms): 948 to 1,083 s each on 16 vCPUs (AMD EPYC).", "first guesses at the step's saddles with the learned potential PET-MAD and D3(BJ), 2 runs (156 to 163 atoms): 614 to 790 s each on 16 vCPUs (AMD EPYC).", "relaxations with a learned potential, and not DFT, 3 runs (153 to 156 atoms): 35 to 72 s each on one shared H100.", "checks of the proposed structures with the learned potential PET-MAD and D3(BJ), 3 runs (156 to 163 atoms): 56 to 342 s each on 8 vCPUs (AMD EPYC).", "r²SCAN+rVV10 relaxation in our DFT code, with the learned potential PET-MAD choosing the steps, 12 runs (126 to 156 atoms): 38 to 1,121 s each on 16 vCPUs (AMD EPYC, Intel Xeon).", "r²SCAN+rVV10 single point in our DFT code, with a search for lower electronic states, 15 runs (126 to 156 atoms): 76 to 536 s each on 16 vCPUs (AMD EPYC, AMD EPYC 9755, Intel Xeon).", "r²SCAN+rVV10 relaxation of a molecule in our DFT code, with the learned potential PET-MAD choosing the steps (37 atoms): 56 s on 16 vCPUs (AMD EPYC).", "r²SCAN+rVV10 single point of a molecule in our DFT code, with a search for lower electronic states (37 atoms): 48 s on 16 vCPUs (AMD EPYC).", "search for the step's paths with the learned potential PET-MAD and D3(BJ) (156 atoms): 16,680 s on 16 vCPUs (AMD EPYC).", "searches for saddles and their ends with a learned potential, and not DFT, 3 runs (156 atoms): 65 to 653 s each on one shared H100.", "turning groups about their bonds, with no energies: 3 s on 4 vCPUs (AMD EPYC).", "r²SCAN+rVV10 relaxation of a molecule in our DFT code, with the learned potential PET-MAD choosing the steps, 2 runs (3 atoms): 18 to 55 s each on 8 vCPUs (AMD EPYC).", "r²SCAN+rVV10 single point of a molecule in our DFT code, with a search for lower electronic states, 2 runs (3 atoms): 31 to 55 s each on 8 vCPUs (AMD EPYC).", "r²SCAN+rVV10 search for saddles and their ends in our DFT code, with the learned potential PET-MAD choosing the steps (156 atoms): 17,603 s on 16 vCPUs (AMD EPYC).", "rev-vdW-DF2 single point in our DFT code, with a search for lower electronic states, 2 runs (153 to 156 atoms): 61 to 78 s each on 16 vCPUs (AMD EPYC).", "RPBE single point in our DFT code, with a search for lower electronic states, 2 runs (153 to 156 atoms): 43 to 64 s each on 16 vCPUs (AMD EPYC).", "HSE06-D3(BJ) single point in our DFT code, with a search for lower electronic states (156 atoms): 983 s on 16 vCPUs (Intel Xeon).", "ωB97M-V single point in our DFT code, with a search for lower electronic states (156 atoms): 2,228 s on 16 vCPUs (Intel Xeon).", "rev-vdW-DF2 single point of a molecule in our DFT code, with a search for lower electronic states (3 atoms): 19 s on 8 vCPUs (AMD EPYC).", "RPBE single point of a molecule in our DFT code, with a search for lower electronic states (3 atoms): 10 s on 8 vCPUs (AMD EPYC).", "HSE06-D3(BJ) single point of a molecule in our DFT code, with a search for lower electronic states (3 atoms): 12 s on 8 vCPUs (AMD EPYC).", "ωB97M-V single point of a molecule in our DFT code, with a search for lower electronic states (3 atoms): 31 s on 8 vCPUs (AMD EPYC).", "HSE06-D3(BJ) single point in our DFT code, with a search for lower electronic states (153 atoms): 22 s on one H200.", "ωB97M-V single point in our DFT code, with a search for lower electronic states (153 atoms): 43 s on one H200.", "rev-vdW-DF2 single points on 3 structures in our DFT code, with a search for lower electronic states (156 atoms): 1,354 s on 16 vCPUs (Intel Xeon).", "RPBE single points on 3 structures in our DFT code, with a search for lower electronic states (156 atoms): 423 s on 16 vCPUs (AMD EPYC).", "HSE06-D3(BJ) single points on 3 structures in our DFT code, with a search for lower electronic states (156 atoms): 4,389 s on 16 vCPUs (Intel Xeon).", "a run of our DFT code that needed more memory (156 atoms): 7,041 s on 16 vCPUs (Intel Xeon).", "ωB97M-V single points on 3 structures in our DFT code, with a search for lower electronic states (156 atoms): 151 s on one H100.", "r²SCAN+rVV10 force constants by finite differences in our DFT code, 4 runs (153 to 156 atoms): 297 to 4,193 s each on 16 vCPUs (AMD EPYC, Intel Xeon).", "r²SCAN+rVV10 force constants by finite differences in our DFT code (3 atoms): 103 s on 8 vCPUs (AMD EPYC)."]}